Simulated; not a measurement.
{"formula": "Tl3Cu2F7", "space_group": "I4/mmm", "property": "magnetic ground state among collinear orders", "method": {"name": "r²SCAN+U (U = 3 eV on Cu)", "program": "dft", "known_error": "It can choose the wrong order, or give one to a crystal that really has none, and on three antiferromagnets of divalent Cu in our tests, r²SCAN with a U made the strongest coupling 1.3 to 1.9 times the measured one. Its competing phases and elements may have used any of our builds. Put on one zero, their energies agreed within 0.13 meV per atom in nine of ten, but about one magnetic run in fifty ended in another state."}, "notes": ["The moments are spins alone, and a site's is that within a sphere whose radius is about 0.4 of its atom's shortest bond.", "A label such as F2 counts that element's sites, in the structure's order.", "The values with spin–orbit coupling rest on a further run, with no atom moved and the spins started along c. All the others leave it out.", "In our tests on five chlorides and bromides, the gap in r²SCAN with a U was up to 1.5 eV too narrow. We have tested no fluoride, whose gap may be several eV too narrow.", "Where Cu is beyond divalent, the gap and the moments can be false: r²SCAN with a U gave both to LaCuO₃, whose films are paramagnetic metals (Wang et al., arXiv:2504.07369, 2025)."], "caution": "Some of these results are doubtful; see the notes after them.", "values": {"magnetic_order": "antiferromagnetic", "kind_of_order_is_decided_in_this_method": true, "net_moment_μB_per_formula_unit": 0.0, "site_moments_μB": {"Cu": [0.79, -0.79], "F2": [0.07, -0.07]}, "with_spin_orbit": {"sizes_of_spin_moments_μB": {"Cu": 0.79}}, "without_it_on_the_same_k_points": {"sizes_of_spin_moments_μB": {"Cu": 0.79}}, "list_of_orders": [{"order": "the ground state's order (spins opposed in all of the Cu–Cu pairs at 3.91 Å, all at 4.21 Å and half at 7.38 Å)", "energy_meV_per_magnetic_atom": -19.4}, {"order": "spins opposed in all of the Cu–Cu pairs at 3.91 Å, half at 4.21 Å and half at 7.38 Å", "energy_meV_per_magnetic_atom": -18.4}, {"order": "spins opposed in all of the Cu–Cu pairs at 3.91 Å, none at 4.21 Å and none at 7.38 Å", "energy_meV_per_magnetic_atom": -15.6}, {"order": "spins opposed in all of the Cu–Cu pairs at 3.91 Å, none at 4.21 Å and all at 7.38 Å", "energy_meV_per_magnetic_atom": -15.5}, {"order": "parallel spins", "energy_meV_per_magnetic_atom": 0}]}, "structure": {"cell": {"a": 4.207, "c": 21.294}, "sites": [["Tl", "2a", 0, 0, 0], ["Tl", "4e", 0, 0, 0.1815], ["Cu", "4e", 0, 0, 0.4085], ["F", "2b", 0, 0, 0.5], ["F", "4e", 0, 0, 0.3207], ["F", "8g", 0, 0.5, 0.0926]], "relaxed_in": "r²SCAN+U (U = 3 eV on Cu)", "starting_structure": "a calculated one from the Alexandria database"}, "ground_state": {"method": "r²SCAN+U", "program": "dft", "energy_above_hull_meV_per_atom": 18}, "notes_on_the_results": {"notes": ["By their coarse meshes of k-points, the list's energies can be several meV off.", "Spins are opposed in all of the Cu–Cu pairs at 3.90 Å and in all at 4.21 Å. The pairs that F bridges at over 140° are Cu–F–Cu at 3.90 Å (180°) and 4.21 Å (179°), all opposed.", "This is the lowest state found from nine collinear starts. The list's distances and energies, per Cu, are from rougher runs with fewer k-points, on the structure relaxed from parallel spins. With the two compared states relaxed and with the full k-points, this state lies 19.6 meV per Cu below parallel spins. The list leaves out further states, from −4.7 up.", "The electrons with a U may settle in several states, and this is the lowest that a search found in this cell."]}}